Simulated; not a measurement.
{"formula": "ThFe4As12", "space_group": "Im-3", "property": "Bader charges", "method": {"name": "r²SCAN, with Bader's analysis of the density", "program": "our DFT code", "known_error": "In our tests on over 100 crystals, our DFT code's and VASP's mean charges of an element differed by 0.01 e in the median, and by about 0.3 e at most, in perchlorates, where our DFT code's match a calculation with all the electrons."}, "notes": ["A Bader charge is not an oxidation state: in a salt it's usually smaller, and in an alloy it also counts how the atoms share the space.", "Our own script averages the atoms' charges, and gives any maximum of the density on a bond between two like atoms of a non-metal or metalloid to those atoms.", "The values leave out spin–orbit coupling."], "values": {"mean_charges_e": {"Th": 1.92, "Fe": 0.21, "As": -0.23}, "mean_basin_volumes_Å3": {"Th": 20.5, "Fe": 11.0, "As": 18.2}}, "structure": {"cell": {"a": 8.277}, "sites": [["Th", "2a", 0, 0, 0], ["Fe", "8c", 0.25, 0.25, 0.25], ["As", "24g", 0, 0.1556, 0.3435]], "relaxed_in": "r²SCAN", "starting_structure": "a calculated one from the Alexandria database"}, "ground_state": {"method": "r²SCAN", "program": "our DFT code", "energy_above_hull_meV_per_atom": 0, "magnetic_order": "none"}, "notes_on_the_results": {"notes": ["The remaining notes are on the crystal's structure and ground state.", "At its size, the gap in r²SCAN is typically 20 to 40% too narrow, by our tests, and can be under half the real one."]}, "run_times": {"this_property": ["Our DFT code, r²SCAN single point with Bader charges (17 atoms, 6×6×6 k-mesh): 33 s on 4 vCPUs (Intel Xeon)."]}}